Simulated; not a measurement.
{"subject": "A step of wet etching: the Si–N bond of Si(NHSiH₃)(NH₂)₂–NH₂, attacked in water by water, with 3 further water molecules", "context": "The cluster is a free molecule that stands for one site of silicon nitride, with no lattice to hold it. The etchant is met in rinses and every aqueous bath. Clusters and etchants are crossed systematically, so this needn't be a workable etch, and one step's rate isn't a film's etch rate.", "cluster_smiles": "N[Si:1](N)(N[SiH3])[NH2:2]", "etchant_smiles": "[OH2:3]", "numbered_atoms": "1 is the centre, 2 leaves it, and 3 or an atom like it attacks. Protons on N, O, S and halogens are free to move, so the names are of the starting forms.", "total_charge": 0, "method": {"search": "A learned potential (OrbMol-v2), with a correction for the solvent that we fitted to DFT, searched at random for the complexes, intermediates and saddles, with protons passing directly or by way of the other molecules. It kept only paths on which the named etchant breaks the named bond, though a water may bind the centre too, and which leave the cluster's other bonds whole. So an attack by another of the molecules, on another bond or on a capping group may be faster. Most of that search ran on a quicker network that we taught to copy the potential, which then refined the lowest. All structures are closed shells, so no path by way of radicals, or of the solid's own electrons and holes, was searched.", "structures_and_vibrations": "B3LYP-D4 in PySCF, in a C-PCM continuum of water with SMD's radii (but at least 2 Å for metals), then converged the lowest candidates, followed each saddle downhill to both its ends by relaxations in short steps, and gave the vibrations, by differences of its forces. Its basis is def2-SVP on H to F, and def2-TZVP on heavier atoms without the main groups' f functions, with diffuse functions on N, chalcogens and halogens. Every structure, vibration and energy here is from DFT or beyond. ", "energies": "Final energies are single points by PySCF, in the def2-TZVPD basis with density fitting, in SMD's continuum of water at 25 °C, with SMD18's radii for Br and I and at least 2 Å for each metal. Elements past Kr have def2's scalar-relativistic core potentials, and there is no other relativity, no spin–orbit coupling and no counterpoise correction. The second continuum is C-PCM, with 1.2 times the van der Waals radii (1.32 Å for H, and at least 2.4 Å for metals) and no surface tensions. The values in a vacuum are on the same structures. There most ions with two or more negative charges don't bind their last electrons, which only the basis holds in. CCSD(T) is a composite estimate of its basis limit in a vacuum, with ωB97M-V's solvation energy added: Hartree–Fock in quadruple zeta, MP2's correlation extrapolated from triple and quadruple zeta (both by PySCF), and Psi4's DLPNO-CCSD(T) less its local MP2 in triple zeta, with its normal cut-offs, but for a tight one on pairs and looser ones on triples. The bases are jun-cc-pV(n+d)Z for H, B to F and Al to Cl, cc-pwCVnZ for the d block, and aug-cc-pwCVnZ less its highest diffuse shell for the heavier p block, with core potentials from Cu on. The d block's outer cores and the heavier p block's d shells are correlated, and other cores are frozen. On 14 small reactions of ours, the local approximation was 0.014 eV (0.6% of their mean size) from canonical CCSD(T) on average, and at most 0.04 eV (3%), and bound every complex a little too weakly.", "charges_and_bond_orders": "Charges, Wiberg's bond orders (both in intrinsic atomic orbitals) and frontier levels are ωB97M-V's in SMD. Atoms are numbered by their lines in that point's own structure, and angles are in degrees.", "free_energies": "A free energy adds to each method's energy the zero-point and thermal terms of a rigid rotor and harmonic oscillator, with Grimme's free-rotor entropy for soft modes, at 1 mol/L. Each state is the lowest arrangement that was found for it, with no symmetry number or entropy of conformers, so values are for one bond. Changes of conformer and of hydrogen bonds, the moves of protons away from an intermediate's centre or within the reactants' and products' complexes, and a metal's uptake of water are all taken to be fast.", "barriers_and_rates": "The barrier is the largest rise in free energy along the path, from the separate reactants, their complex, or any intermediate that is reached before that rise's top. B3LYP-D4, with estimated thermal terms, judges which minima off the path are so reached. But where such a minimum seemed deep enough to raise the barrier, and its way in lay within about 30 kJ/mol of that top, ωB97M-V at 25 °C settles it for all methods. Every method's barrier is along the path that is lowest by ωB97M-V, which needn't be its own lowest. Rates are Eyring's, with no tunnelling or recrossing. The continuum is that of pure water at 25 °C at every temperature, which is a rough stand-in for a hot or concentrated bath, and its own entropy is counted in the energy. Bringing molecules together costs a gas's entropy here, so a barrier from the separate reactants probably grows too fast with temperature, by roughly 15 kJ/mol in 100 K, and these rates give no reliable activation energy."}, "known_errors": "These calculations missed their check against measurements, in every method. On 31 measured rates of molecules in water, ωB97M-V's barriers are 13 kJ/mol (17%) off on average, which is over a hundredfold in rate. It orders 49 of 53 clearly different pairs of molecules' rates rightly, but its differences are about as far off as the measured ones are large. Against 19 etch rates of Si, Ge and their compounds, each taken as one site's barrier, it's 27 kJ/mol (30%) off, and orders only 16 of 21 clear pairs rightly, so it doesn't predict selectivities. Its 22 activation energies are 30 kJ/mol (51%) too low on average. No molecule tested an oxidation, fluoride's attack on Si, or any bond of Si or Ge but Si–O, and nothing tested HfO₂, ZrO₂, a low-k film or any III–V compound but AlN. For Si–N bonds, ωB97M-V's barriers are 38 kJ/mol (40%) too low on average against six etch rates of silicon nitride, and they wrongly make it faster than silica in dilute HF. In our own tests, three new searches in place of the one, with an earlier and less thorough way of following them up, moved 102 barriers by 4 kJ/mol (6%) on average, 13 of them by over 10, and by at most 26. Converging and vibrating the structures again in a triple-zeta basis on every atom moved 21 smaller cases' barriers by 1.2 kJ/mol (1.4%) on average, and by at most 4. The forces leave out the grid's response. Adding it, on a finer grid, moved 34 structures' free energies by 0.3 kJ/mol on average (0.4% of a typical barrier), and by at most 3.", "separate_reactants": {"about": "The zero of every level is the cluster alone at 1 mol/L, and the etchant together with its waters at 13.8 mol/L, which is pure water's 55.3 shared among such clusters, each in the continuum.", "cluster": {"centre": "Si2", "centre's_charge": 1.74, "centre's_neighbours": [{"atoms": "Si2–N4", "group": "NH₂, which leaves", "length_ang": 1.72, "bond_order": 0.81, "charge": -1.05, "hydrogen_bonds_accepted": 0}, {"atoms": "Si2–N1", "group": "NH₂", "length_ang": 1.723, "bond_order": 0.79, "charge": -1.05, "hydrogen_bonds_accepted": 0, "angle_from_the_leaving_atom": 123}, {"atoms": "Si2–N3", "group": "NH₂", "length_ang": 1.719, "bond_order": 0.81, "charge": -1.06, "hydrogen_bonds_accepted": 0, "angle_from_the_leaving_atom": 104}, {"atoms": "Si2–N5", "group": "NH(Si)", "length_ang": 1.733, "bond_order": 0.74, "charge": -1.2, "hydrogen_bonds_accepted": 0, "angle_from_the_leaving_atom": 104}], "highest_filled_eV": -9.282, "lowest_empty_eV": 0.824}, "etchant_with_its_waters": {"molecules": "4 H₂O", "highest_filled_eV": -11.552}}, "mechanism": "associative: the centre takes a new group, and the bond breaks afterwards", "lowest_path_found": [{"point": "the reactants' complex", "molecules": "Si₂H₁₀N₄ + 4 H₂O", "free_energy_at_25_C_kJ_per_mol": {"ωB97M-V": 11.0, "PBE0-D3(BJ)": 1.5, "r²SCAN-D4": 3.7, "LC-ωPBE-D3(BJ)": 6.8, "ωB97M-V in C-PCM": 21.6}, "energy_without_thermal_terms_by_ωB97M-V_kJ_per_mol": -37.7, "centre": "Si2", "centre's_charge": 1.75, "centre's_neighbours": [{"atoms": "Si2–N6", "group": "NH₂, which leaves", "length_ang": 1.733, "bond_order": 0.77, "charge": -1.01, "hydrogen_bonds_accepted": 1}, {"atoms": "Si2–N1", "group": "NH₂", "length_ang": 1.734, "bond_order": 0.78, "charge": -1.01, "hydrogen_bonds_accepted": 1, "angle_from_the_leaving_atom": 104}, {"atoms": "Si2–N3", "group": "NH₂", "length_ang": 1.73, "bond_order": 0.78, "charge": -1.01, "hydrogen_bonds_accepted": 1, "angle_from_the_leaving_atom": 104}, {"atoms": "Si2–N4", "group": "NH(Si)", "length_ang": 1.723, "bond_order": 0.78, "charge": -1.19, "hydrogen_bonds_accepted": 0, "angle_from_the_leaving_atom": 119}]}, {"point": "saddle 1", "what": "Between the two ends of its descents, Si2–O10 forms.", "unstable_mode_per_cm": "122i", "that_mode_mostly_changes": ["Si2–O10"], "free_energy_at_25_C_kJ_per_mol": {"ωB97M-V": 78.0, "PBE0-D3(BJ)": 72.5, "r²SCAN-D4": 66.3, "LC-ωPBE-D3(BJ)": 74.9, "ωB97M-V in C-PCM": 81.0}, "energy_without_thermal_terms_by_ωB97M-V_kJ_per_mol": 27.4, "centre": "Si2", "centre's_charge": 1.74, "centre's_neighbours": [{"atoms": "Si2–N6", "group": "NH₂, which leaves", "length_ang": 1.7, "bond_order": 0.86, "charge": -1.03, "hydrogen_bonds_accepted": 0}, {"atoms": "Si2–N1", "group": "NH₃", "length_ang": 1.857, "bond_order": 0.53, "charge": -0.78, "hydrogen_bonds_accepted": 0, "angle_from_the_leaving_atom": 109}, {"atoms": "Si2–N3", "group": "NH₂", "length_ang": 1.728, "bond_order": 0.79, "charge": -1.05, "hydrogen_bonds_accepted": 0, "angle_from_the_leaving_atom": 102}, {"atoms": "Si2–N4", "group": "NH(Si)", "length_ang": 1.713, "bond_order": 0.79, "charge": -1.18, "hydrogen_bonds_accepted": 0, "angle_from_the_leaving_atom": 128}, {"atoms": "Si2–O10", "group": "OH", "length_ang": 2.561, "bond_order": 0.15, "charge": -0.92, "hydrogen_bonds_accepted": 2, "angle_from_the_leaving_atom": 79}]}, {"point": "intermediate 1", "what": "an adduct", "molecules": "Si₂H₁₂N₄O + 3 H₂O", "free_energy_at_25_C_kJ_per_mol": {"ωB97M-V": -7.4, "PBE0-D3(BJ)": -10.0, "r²SCAN-D4": -15.1, "LC-ωPBE-D3(BJ)": -12.0, "ωB97M-V in C-PCM": 4.3}, "energy_without_thermal_terms_by_ωB97M-V_kJ_per_mol": -68.3, "note": "It's the same molecule as intermediate 2, but for its conformer and any protons away from the centre, with a like group named as the one that leaves. So no saddle need be crossed between them.", "centre": "Si2", "centre's_charge": 1.72, "centre's_neighbours": [{"atoms": "Si2–N6", "group": "NH₂, which leaves", "length_ang": 1.758, "bond_order": 0.73, "charge": -1.0, "hydrogen_bonds_accepted": 1}, {"atoms": "Si2–N1", "group": "NH₂", "length_ang": 1.758, "bond_order": 0.74, "charge": -1.0, "hydrogen_bonds_accepted": 1, "angle_from_the_leaving_atom": 120}, {"atoms": "Si2–N3", "group": "NH₃", "length_ang": 2.078, "bond_order": 0.37, "charge": -0.77, "hydrogen_bonds_accepted": 0, "angle_from_the_leaving_atom": 86}, {"atoms": "Si2–N4", "group": "NH(Si)", "length_ang": 1.744, "bond_order": 0.74, "charge": -1.18, "hydrogen_bonds_accepted": 0, "angle_from_the_leaving_atom": 121}, {"atoms": "Si2–O10", "group": "OH", "length_ang": 1.756, "bond_order": 0.56, "charge": -0.9, "hydrogen_bonds_accepted": 1, "angle_from_the_leaving_atom": 92}]}, {"point": "intermediate 2", "what": "an adduct", "molecules": "Si₂H₁₂N₄O + 3 H₂O", "free_energy_at_25_C_kJ_per_mol": {"ωB97M-V": -4.9, "PBE0-D3(BJ)": -9.6, "r²SCAN-D4": -14.8, "LC-ωPBE-D3(BJ)": -8.2, "ωB97M-V in C-PCM": 5.1}, "energy_without_thermal_terms_by_ωB97M-V_kJ_per_mol": -74.4, "note": "It's the same molecule as intermediate 1, but for its conformer and any protons away from the centre, with a like group named as the one that leaves. So no saddle need be crossed between them.", "centre": "Si2", "centre's_charge": 1.73, "centre's_neighbours": [{"atoms": "Si2–N6", "group": "NH₃, which leaves", "length_ang": 2.081, "bond_order": 0.37, "charge": -0.77, "hydrogen_bonds_accepted": 0}, {"atoms": "Si2–N1", "group": "NH₂", "length_ang": 1.765, "bond_order": 0.73, "charge": -1.0, "hydrogen_bonds_accepted": 1, "angle_from_the_leaving_atom": 85}, {"atoms": "Si2–N3", "group": "NH₂", "length_ang": 1.757, "bond_order": 0.74, "charge": -1.0, "hydrogen_bonds_accepted": 1, "angle_from_the_leaving_atom": 86}, {"atoms": "Si2–N4", "group": "NH(Si)", "length_ang": 1.746, "bond_order": 0.74, "charge": -1.18, "hydrogen_bonds_accepted": 0, "angle_from_the_leaving_atom": 88}, {"atoms": "Si2–O10", "group": "OH", "length_ang": 1.755, "bond_order": 0.57, "charge": -0.9, "hydrogen_bonds_accepted": 1, "angle_from_the_leaving_atom": 176}]}, {"point": "saddle 2", "what": "Between the two ends of its descents, Si2–N6 breaks.", "unstable_mode_per_cm": "96i", "that_mode_mostly_changes": ["Si2–N6"], "free_energy_at_25_C_kJ_per_mol": {"ωB97M-V": -3.2, "PBE0-D3(BJ)": -3.1, "r²SCAN-D4": -6.4, "LC-ωPBE-D3(BJ)": -3.6, "ωB97M-V in C-PCM": 5.9}, "energy_without_thermal_terms_by_ωB97M-V_kJ_per_mol": -48.3, "centre": "Si2", "centre's_charge": 1.77, "centre's_neighbours": [{"atoms": "Si2–N6", "group": "NH₃, which leaves", "length_ang": 2.715, "bond_order": 0.13, "charge": -0.84, "hydrogen_bonds_accepted": 0}, {"atoms": "Si2–N1", "group": "NH₂", "length_ang": 1.736, "bond_order": 0.76, "charge": -1.01, "hydrogen_bonds_accepted": 1, "angle_from_the_leaving_atom": 79}, {"atoms": "Si2–N3", "group": "NH₂", "length_ang": 1.734, "bond_order": 0.77, "charge": -1.01, "hydrogen_bonds_accepted": 1, "angle_from_the_leaving_atom": 80}, {"atoms": "Si2–N4", "group": "NH(Si)", "length_ang": 1.724, "bond_order": 0.77, "charge": -1.19, "hydrogen_bonds_accepted": 0, "angle_from_the_leaving_atom": 80}, {"atoms": "Si2–O7", "group": "OH", "length_ang": 1.693, "bond_order": 0.66, "charge": -0.88, "hydrogen_bonds_accepted": 1, "angle_from_the_leaving_atom": 177}]}, {"point": "the products' complex", "molecules": "Si₂H₁₁N₃O₂ + NH₃ + 2 H₂O", "free_energy_at_25_C_kJ_per_mol": {"ωB97M-V": -49.9, "PBE0-D3(BJ)": -53.0, "r²SCAN-D4": -64.5, "LC-ωPBE-D3(BJ)": -54.4, "ωB97M-V in C-PCM": -34.3}, "energy_without_thermal_terms_by_ωB97M-V_kJ_per_mol": -105.9, "centre": "Si2", "centre's_charge": 1.77, "centre's_neighbours": [{"atoms": "Si2–N6", "group": "NH₃, which leaves", "length_ang": 3.941, "bond_order": 0, "charge": -0.84, "hydrogen_bonds_accepted": 1}, {"atoms": "Si2–N1", "group": "NH₃", "length_ang": 2.044, "bond_order": 0.38, "charge": -0.75, "hydrogen_bonds_accepted": 0}, {"atoms": "Si2–N3", "group": "NH₃", "length_ang": 2.02, "bond_order": 0.39, "charge": -0.76, "hydrogen_bonds_accepted": 0}, {"atoms": "Si2–N4", "group": "NH(Si)", "length_ang": 1.756, "bond_order": 0.68, "charge": -1.21, "hydrogen_bonds_accepted": 0}, {"atoms": "Si2–O9", "group": "O", "length_ang": 1.603, "bond_order": 0.92, "charge": -1.09, "hydrogen_bonds_accepted": 2}, {"atoms": "Si2–O10", "group": "OH", "length_ang": 1.659, "bond_order": 0.75, "charge": -0.95, "hydrogen_bonds_accepted": 0}]}], "barrier": {"at_25_C_kJ_per_mol": {"ωB97M-V": 78.0, "PBE0-D3(BJ)": 72.5, "r²SCAN-D4": 66.3, "LC-ωPBE-D3(BJ)": 74.9, "ωB97M-V in C-PCM": 81.0}, "range_over_the_methods_kJ_per_mol": 14.7, "that_range_as_percent_of_ωB97M-V's_barrier": 19, "by_ωB97M-V_it_runs": "from the separate reactants to saddle 1", "its_parts_by_ωB97M-V_kJ_per_mol": {"energy_in_a_vacuum": 31.9, "the_continuum": -4.4, "zero_point_energy": 6.0, "thermal_enthalpy": -1.3, "minus_T_times_entropy": 45.9}, "the_same_rise_by_the_structures'_B3LYP-D4_kJ_per_mol": 75.3}, "rates": [{"celsius": 25, "barrier_by_ωB97M-V_kJ_per_mol": 78.0, "log10_of_the_rate_per_second_in_pure_water": {"ωB97M-V": -0.9, "PBE0-D3(BJ)": 0.1, "r²SCAN-D4": 1.2, "LC-ωPBE-D3(BJ)": -0.3, "ωB97M-V in C-PCM": -1.4}}, {"celsius": 80, "barrier_by_ωB97M-V_kJ_per_mol": 87.1, "log10_of_the_rate_per_second_in_pure_water": {"ωB97M-V": 0.0, "PBE0-D3(BJ)": 0.8, "r²SCAN-D4": 1.7, "LC-ωPBE-D3(BJ)": 0.4, "ωB97M-V in C-PCM": -0.5}}, {"celsius": 160, "barrier_by_ωB97M-V_kJ_per_mol": 100.7, "log10_of_the_rate_per_second_in_pure_water": {"ωB97M-V": 0.8, "PBE0-D3(BJ)": 1.5, "r²SCAN-D4": 2.2, "LC-ωPBE-D3(BJ)": 1.2, "ωB97M-V in C-PCM": 0.5}}], "another_path": {"mechanism": "associative: the centre takes a new group, and the bond breaks afterwards", "points": ["the reactants' complex", {"point": "saddle 3", "what": "Between the two ends of its descents, Si2–O8 forms.", "unstable_mode_per_cm": "105i", "that_mode_mostly_changes": ["Si2–O8"], "free_energy_at_25_C_kJ_per_mol": {"ωB97M-V": 78.4, "PBE0-D3(BJ)": 72.5, "r²SCAN-D4": 65.9, "LC-ωPBE-D3(BJ)": 75.4, "ωB97M-V in C-PCM": 82.1}, "energy_without_thermal_terms_by_ωB97M-V_kJ_per_mol": 29.9, "centre": "Si2", "centre's_charge": 1.74, "centre's_neighbours": [{"atoms": "Si2–N6", "group": "NH₃, which leaves", "length_ang": 1.85, "bond_order": 0.54, "charge": -0.79, "hydrogen_bonds_accepted": 0}, {"atoms": "Si2–N1", "group": "NH₂", "length_ang": 1.701, "bond_order": 0.86, "charge": -1.03, "hydrogen_bonds_accepted": 0, "angle_from_the_leaving_atom": 107}, {"atoms": "Si2–N3", "group": "NH₂", "length_ang": 1.705, "bond_order": 0.84, "charge": -1.03, "hydrogen_bonds_accepted": 0, "angle_from_the_leaving_atom": 107}, {"atoms": "Si2–N4", "group": "NH(Si)", "length_ang": 1.732, "bond_order": 0.77, "charge": -1.19, "hydrogen_bonds_accepted": 0, "angle_from_the_leaving_atom": 104}, {"atoms": "Si2–O8", "group": "OH", "length_ang": 2.651, "bond_order": 0.13, "charge": -0.93, "hydrogen_bonds_accepted": 2, "angle_from_the_leaving_atom": 73}]}, "intermediate 2", "saddle 2", "the products' complex"], "barrier_at_25_C_kJ_per_mol": {"ωB97M-V": 78.4, "PBE0-D3(BJ)": 72.5, "r²SCAN-D4": 65.9, "LC-ωPBE-D3(BJ)": 75.4, "ωB97M-V in C-PCM": 82.1}}, "net_reaction": {"about": "That bond's reaction with the neutral reagent, between separate molecules in the continuum with no explicit water, each at 1 mol/L but for water, which is pure. Against eight measured equilibria, ωB97M-V's net reactions are 28 kJ/mol (109%) too favourable for the four in which HF replaces a borate's OH, and 6 (47%) off on average for the rest.", "smiles": "N[Si](N)(N)N[SiH3] + O >> N + N[Si](N)(O)N[SiH3]", "free_energy_at_25_C_kJ_per_mol": {"ωB97M-V": -50.9, "PBE0-D3(BJ)": -47.8, "r²SCAN-D4": -52.9, "LC-ωPBE-D3(BJ)": -47.8, "CCSD(T)": -50.2, "ωB97M-V in C-PCM": -55.9}, "energy_without_thermal_terms_by_ωB97M-V_kJ_per_mol": -39.9}, "other_saddles_or_held_points": {"about": "These are the structures' own B3LYP-D4 energies, with no thermal terms, above the reactants' complex. None is on the paths above.", "list": [{"between": ["intermediate 2", "an adduct"], "is_a_saddle": true, "energy_kJ_per_mol": 66.0, "changing_bonds_ang": ["O–H 1.14", "O–H 1.47", "O–H 1.30", "O–H 1.05"]}, {"between": ["the reactants' complex", "an adduct"], "is_a_saddle": true, "energy_kJ_per_mol": 76.3, "changing_bonds_ang": ["Si–O 2.27"]}]}, "starts_in_the_search": 8757, "series": ["Si–NH₂, with NH₂ or NHSiH₃ on the centre, in which what changes is the number of NHSiH₃ groups on the centre", "Si(NHSiH₃)(NH₂)₂–NH₂ with each etchant"], "structures_ang": {"the separate cluster": ["N -0.501 1.489 0.628", "Si 0.413 0.029 0.599", "N 2.025 0.571 0.354", "N 0.536 -1.035 1.945", "N -0.399 -0.903 -0.616", "Si -1.293 -0.331 -1.976", "H -0.137 2.301 1.121", "H -1.515 1.454 0.710", "H 2.795 -0.093 0.399", "H 2.219 1.297 -0.332", "H -0.263 -1.604 2.216", "H 1.068 -0.753 2.766", "H -0.229 -1.908 -0.598", "H -1.598 -1.494 -2.849", "H -0.539 0.672 -2.774", "H -2.581 0.309 -1.592"], "the reactants' complex": ["N 0.648 2.210 -0.685", "Si 0.849 0.546 -0.243", "N -0.255 -0.556 -0.991", "N 2.400 -0.038 -0.712", "Si 2.941 -1.663 -0.974", "N 0.420 0.516 1.436", "O -0.700 -2.891 0.537", "O -2.376 1.059 1.472", "O -2.168 2.532 -0.937", "O -3.131 -1.634 1.327", "H 1.079 2.512 -1.560", "H 0.855 2.907 0.033", "H -0.072 -0.801 -1.965", "H -1.247 -0.340 -0.892", "H 3.143 0.662 -0.721", "H 2.606 -2.551 0.171", "H 2.321 -2.266 -2.184", "H 4.413 -1.635 -1.152", "H 0.466 -0.396 1.892", "H 0.877 1.200 2.040", "H -0.437 -2.114 -0.022", "H -0.036 -2.924 1.242", "H -2.459 1.586 0.646", "H -1.399 0.895 1.534", "H -2.379 3.472 -0.839", "H -1.174 2.485 -0.898", "H -2.893 -0.678 1.343", "H -2.293 -2.093 1.102"], "saddle 1": ["N 1.165 0.226 1.027", "Si 0.871 0.304 -0.805", "N 1.706 1.728 -1.316", "N -0.763 0.740 -1.078", "Si -1.394 2.022 -2.051", "N 1.773 -0.928 -1.553", "O 1.452 -2.701 1.573", "O -1.169 1.001 2.522", "O -2.373 -1.181 1.496", "O -0.365 -1.776 0.036", "H 1.952 0.828 1.292", "H 1.384 -0.730 1.357", "H 2.717 1.700 -1.434", "H 1.427 2.640 -0.964", "H -1.443 0.070 -0.725", "H -0.978 1.938 -3.476", "H -0.981 3.362 -1.556", "H -2.875 1.933 -1.991", "H 1.506 -1.904 -1.501", "H 2.329 -0.713 -2.377", "H 0.682 -2.452 0.940", "H 1.027 -2.971 2.400", "H 0.337 0.552 1.574", "H -1.588 1.775 2.117", "H -2.508 -1.897 2.133", "H -1.694 0.221 2.191", "H -1.579 -1.479 0.900", "H -0.619 -2.308 -0.730"], "intermediate 1": ["N -0.593 1.410 -0.122", "Si -0.164 -0.290 0.006", "N -2.136 -0.592 0.586", "N -0.489 -1.323 -1.360", "Si 0.679 -1.970 -2.449", "N 0.283 -0.968 1.565", "O 0.603 1.167 3.323", "O -1.279 1.821 -2.823", "O 2.816 1.504 1.537", "O 1.521 -0.027 -0.414", "H -1.408 1.767 0.373", "H 0.177 2.065 0.010", "H -2.802 -0.226 -0.102", "H -2.354 -0.131 1.474", "H -1.438 -1.658 -1.517", "H 1.400 -0.932 -3.235", "H 1.716 -2.809 -1.790", "H -0.051 -2.836 -3.414", "H 1.232 -1.340 1.608", "H -0.344 -1.646 1.995", "H 0.851 0.801 4.185", "H 0.427 0.368 2.742", "H -1.038 1.689 -1.864", "H -1.457 2.769 -2.903", "H 2.138 1.491 2.245", "H 2.411 0.950 0.830", "H -2.362 -1.583 0.709", "H 1.659 0.528 -1.194"], "intermediate 2": ["N -1.317 0.299 0.800", "Si 0.094 0.548 -0.230", "N 1.485 -0.508 -0.043", "N 0.222 2.015 -1.168", "Si 0.090 2.142 -2.881", "N 0.861 1.600 1.394", "O 0.888 -2.816 1.441", "O -1.114 -1.527 2.894", "O -0.680 -3.149 -0.917", "O -0.503 -0.436 -1.554", "H -1.610 1.086 1.379", "H -2.143 -0.050 0.313", "H 1.736 -1.017 -0.890", "H 2.337 -0.121 0.359", "H 0.501 2.877 -0.703", "H -1.258 1.782 -3.399", "H 0.344 3.563 -3.241", "H 1.073 1.307 -3.623", "H 0.279 2.397 1.668", "H -1.405 -0.236 -1.838", "H -0.627 -2.200 -1.179", "H 1.796 1.976 1.214", "H -1.190 -0.884 2.127", "H 0.940 1.002 2.222", "H -1.967 -1.987 2.919", "H 0.185 -2.503 2.054", "H 1.149 -1.980 0.964", "H -0.165 -3.179 -0.082"], "saddle 2": ["N -1.553 -0.369 0.043", "Si 0.098 0.141 -0.130", "N 0.464 1.782 0.295", "N 0.917 -0.598 -1.456", "Si 2.325 -1.599 -1.420", "N -1.057 1.452 -2.208", "O 0.831 -0.606 1.201", "O -1.170 2.428 2.542", "O 0.027 0.146 3.760", "O -1.623 -3.087 -0.716", "H -2.254 0.082 -0.540", "H -1.887 -0.367 1.008", "H 1.378 1.907 0.735", "H 0.355 2.487 -0.430", "H 0.592 -0.350 -2.388", "H 3.516 -0.913 -0.847", "H 2.635 -1.988 -2.818", "H 2.114 -2.832 -0.616", "H -0.371 1.939 -2.790", "H -1.584 0.841 -2.838", "H 0.377 -0.118 2.877", "H 0.723 -1.567 1.269", "H -0.652 2.279 1.709", "H -1.716 2.165 -1.884", "H -0.846 1.700 3.114", "H 0.812 0.365 4.285", "H -0.853 -3.197 -1.294", "H -1.600 -2.124 -0.460"], "the products' complex": ["N -0.248 0.365 -1.590", "Si 0.067 0.382 0.429", "N 0.332 0.550 2.424", "N -1.505 -0.362 0.677", "Si -1.930 -1.995 0.351", "N -0.116 3.601 -1.838", "O 1.771 -2.479 2.014", "O 1.970 -1.996 -1.809", "O 1.351 -0.564 0.275", "O 0.098 2.041 0.412", "H -1.082 0.886 -1.874", "H -0.365 -0.590 -1.937", "H -0.393 1.096 2.898", "H 1.225 1.005 2.632", "H -2.074 0.075 1.404", "H -3.405 -2.154 0.439", "H -1.477 -2.364 -1.015", "H -1.325 -2.993 1.282", "H -1.014 3.525 -2.323", "H 0.955 -3.000 2.021", "H 0.544 0.760 -2.105", "H 1.594 -1.737 1.349", "H 2.347 -2.809 -1.443", "H -0.019 4.581 -1.562", "H 1.723 -1.437 -0.999", "H 0.608 3.425 -2.540", "H 0.361 -0.370 2.871", "H 0.011 2.556 -0.445"], "saddle 3": ["N 1.730 1.623 -0.749", "Si 0.456 1.011 0.198", "N 0.503 0.034 1.595", "N -0.355 2.431 0.768", "Si -1.532 2.578 2.025", "N -0.767 0.244 -0.958", "O -2.032 -2.055 0.199", "O 1.543 -1.224 -0.725", "O 0.363 -3.290 0.176", "O 0.878 -0.876 -3.157", "H 2.112 2.543 -0.542", "H 2.408 1.008 -1.185", "H 0.908 -0.895 1.538", "H 0.697 0.475 2.492", "H -0.210 3.279 0.220", "H -2.652 1.613 1.860", "H -0.956 2.340 3.376", "H -2.078 3.958 1.985", "H -1.483 0.929 -1.224", "H -0.330 -0.099 -1.832", "H -1.191 -2.591 0.222", "H -2.612 -2.522 -0.420", "H 2.486 -1.205 -0.510", "H 0.897 -2.466 -0.164", "H -1.271 -0.569 -0.536", "H 0.694 -3.468 1.068", "H 0.546 -1.718 -3.500", "H 1.248 -1.088 -2.219"]}, "run_times": ["search by a learned potential (OrbMol-v2) plus a model of solvation (28 atoms): 1,036 s on 32 vCPUs (AMD EPYC).", "convergence of saddles, with the descents to their ends, by B3LYP-D4 in C-PCM water, in PySCF, 5 runs (28 atoms): 446 to 854 s each on 8 vCPUs (AMD EPYC).", "relaxation of the lowest candidates by B3LYP-D4 in C-PCM water, in PySCF, 4 runs (28 atoms): 259 to 425 s each on 8 vCPUs (AMD EPYC).", "vibrations by B3LYP-D4 in C-PCM water, in PySCF, 9 runs (15 to 28 atoms): 123 to 1,031 s each on 16 vCPUs (AMD EPYC, Intel Xeon).", "def2-TZVPD single points in PySCF, in four functionals in SMD water, and in ωB97M-V also in C-PCM and a vacuum, 14 runs (3 to 28 atoms): 14 to 909 s each on 4 vCPUs (AMD EPYC, Intel Xeon).", "search by a learned potential (OrbMol-v2) plus a model of solvation, 4 runs (12 to 16 atoms): 139 to 287 s each on 16 vCPUs (AMD EPYC).", "relaxation of the lowest candidates by B3LYP-D4 in C-PCM water, in PySCF, 5 runs (3 to 16 atoms): 17 to 186 s each on 4 vCPUs (AMD EPYC, Intel Xeon).", "vibrations by B3LYP-D4 in C-PCM water, in PySCF, 3 runs (3 to 12 atoms): 7 to 235 s each on 4 vCPUs (AMD EPYC, Intel Xeon).", "search by a learned potential (OrbMol-v2) plus a model of solvation, 2 runs (3 to 4 atoms): 10 to 14 s each on 4 vCPUs (AMD EPYC)."]}